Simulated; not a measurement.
{"subject": "anatase TiO₂ with Sn on 3.12% of the Ti sites (9.1×10²⁰ cm⁻³)", "series": ["Dopants on 3.12% of the Ti sites of anatase TiO₂ (9.1×10²⁰ cm⁻³)", "Sn on Ti in anatase TiO₂"], "host": {"name": "anatase TiO₂", "space_group": "I4_1/amd", "conventional_vectors_ang": {"a": [3.778, 0.0, 0.0], "b": [0.0, 3.778, 0.0], "c": [0.0, 0.0, 9.58]}, "about": "Its lattice was relaxed beforehand in our DFT code, with r²SCAN.", "conduction_edge_at": "Γ", "valence_edge_at": "0.86 of the way from Γ to X"}, "cell": {"about": "One neutral dopant in a periodic cell with the undoped lattice, so the dopants form an ordered array, all of them substitutional, with no pairs, clusters or compensating defects. It doesn't show whether so much can be dissolved, or how much of it would be active in a real sample. In particular, one neutral dopant can't form a negative DX centre by taking another's electron.", "formula": "Ti31O64Sn", "nearest_dopants_apart_ang": 10.7, "vectors_ang": [[-7.555, -7.555, 0.0], [7.555, -7.555, 0.0], [0.0, -7.555, 9.58]]}, "structure": {"method": "r²SCAN in VASP 6.6.1 (our patched build), on a k-mesh of 3×3×3, through Γ, with our own optimiser. PBEsol first relaxed 6 starts with no symmetry in a cell of 96 atoms: the dopant on its site, with its neighbours moved out or in, with a bond broken in either of two ways, and shaken. r²SCAN then relaxed the lowest few there, each with the symmetry that it nearly had, and the best once more with no symmetry and a bond stretched. A form with less symmetry is taken only if it's lower by about 0.03 eV. In r²SCAN, a dopant whose valence differs from the replaced atom's began with a moment, and unless one is given lost it, or was lower without it. A hybrid's own relaxation, which wasn't run, might trap a carrier that this leaves free.", "site": "Ti site, beside 6 O", "point_group": "-42m", "keeps_the_site's_symmetry": true, "dopant's_move_ang": 0.0, "bonds_ang": ["O 2.009", "O 2.009", "O 2.009", "O 2.009", "O 2.061", "O 2.061"], "the_replaced_atom's_bonds_ang": ["O 1.932", "O 1.932", "O 1.932", "O 1.932", "O 1.988", "O 1.988"], "atoms_near_the_dopant_ang": ["Sn 0.000 0.000 0.000", "O 0.000 -1.957 -0.454", "O 1.957 0.000 0.454", "O -1.957 0.000 0.454", "O 0.000 1.957 -0.454", "O 0.000 0.000 -2.060", "O 0.000 0.000 2.060", "Ti -1.922 0.000 2.453", "Ti 0.000 1.922 -2.453", "Ti 0.000 -1.922 -2.453", "Ti 1.922 0.000 2.453", "Ti 3.795 0.000 -0.002", "Ti 0.000 -3.796 0.002", "Ti -3.796 0.000 -0.002", "Ti 0.000 3.796 0.002", "O 1.907 -1.895 2.817", "O 1.895 -1.907 -2.817", "O -1.907 1.895 2.817", "O -1.895 1.907 -2.817", "O -1.895 -1.907 -2.817", "O -1.907 -1.895 2.817", "O 1.895 1.907 -2.817", "O 1.907 1.895 2.817"]}, "lattice_strain": {"method": "r²SCAN in VASP 6.6.1 (our patched build): the doped cell's stress, less the undoped cell's and corrected for the plane waves' cutoff and the forces left on its atoms, over the host's stiffness. This is the strain that would free the cell, to first order, averaged over the dopant's orientations. It includes the free carriers' own effect. The bands below are at the undoped lattice, and the gap's further change is the undoped host's under this strain, in r²SCAN.", "known_error": "Against measured lattices, for 17 dopants in Si, Ge, diamond, GaAs, GaSb and two oxides, the median error in the strain over the dopants' density was 0.25 Å³, or 9%, with every sign right, which passed our check. In those oxides, Nb's in SrTiO₃ was 1% too large, and Sn's in In₂O₃ 37% too small. It has no layered host.", "mean_linear_strain_percent": 0.226, "by_axis_percent": {"across c": 0.12, "along c": 0.438}, "linear_strain_over_the_dopants'_density_ang3": 2.47, "gap's_further_change_eV": 0.004}, "bands": {"method": "Each method is a self-consistent run in VASP 6.6.1 (our patched build) on the structure above, with a Gaussian smearing of 0.08 eV and no spin–orbit coupling. Our own script unfolds its orbitals by projecting them on the host's Bloch states. A doped cell's band edge is where most of the weight of the host's edge state has gone, so the dopant's own states may lie in the gap beyond it. Where the dopant splits degenerate states, an edge or valley is the mean of those that fold onto one k-point of the cell. Changes are from the same cell with no dopant, and an edge's own shift is against the mean potential at the cores of the host's atoms beyond the dopant's neighbours. A share on an atom is that of the weight within all the atoms' spheres. Carriers count as free where over half of their orbital (or 35%, if that gives a whole number of them) lies on the host's few states nearest the edge, or nearly all on its nearest dozen, and the edge itself holds some. Two filled orbitals that share one such state evenly count as one. The plane waves reach 430 eV, with the PAW files O_GW, Sn_d and Ti_sv. The array folds host states near the conduction edge onto each other, and the dopant's self-consistent potential mixes them. The scattering potential is the root-mean-square matrix element between those that first become nearly level, about 0.12 eV from the edge and 0.66 Å⁻¹ apart, times the cell's volume. Where a second band is nearly level at the same wavevector, the mean includes the element with it too, which may be zero by symmetry. In the Born approximation the rate of scattering between them goes as its square. It isn't a mobility, and says nothing of scattering between other states. It's left out where the dopant mixes them strongly with further levels.", "known_error": "For 11 isovalent dopants in tetrahedral hosts and In₂O₃, HSE06's change of gap, with the lattice free, always had the measured sign, and a median error of 0.02 eV, or 18% (15 to 34% in the meta-GGAs). It missed our check on the differences between one host's dopants. In our tests on F in ZnO and Al in Si, a cutoff of 620 eV with finer grids moved the meta-GGAs' change of gap, Fermi level and mass by at most 1%. For Al in 54 atoms of Si, a finer k-mesh moved HSE06's by 3%, 1% and under 1%. The array's shape matters. For 147 dopants in two shapes of cell, scaled to one concentration, r²SCAN's change of gap differed by a median of 0.012 eV (28% of it), and for one in ten by over 0.04 eV, or more than its own size.", "r²SCAN, a meta-GGA": {"k_mesh": "4×4×4, shifted off Γ", "spin": "It was run without spin.", "outcome": "It gives no free carriers.", "undoped_gap_eV": 2.548, "gap_change_eV": 0.052, "conduction_edge": {"shift_eV": 0.042, "weight_kept_percent": 92, "on_the_dopant_percent": 0.1}, "valence_edge": {"shift_eV": -0.01, "weight_kept_percent": 99, "on_the_dopant_percent": 0.1}, "gap_between_the_cell's_filled_and_empty_bands_at_the_k_points_run_eV": 2.596, "conduction_band_at_the_level_that_one_electron_for_each_dopant_would_reach": {"slope_over_the_undoped_band's": 0.98, "at_each_pair_of_k_points": [0.97, 0.96, 1.0, 0.99], "with_only_the_seven_nearest_put_down_to_the_array": 0.97, "with_the_array's_own_slowing": 0.93, "weight_kept_percent": 90, "on_the_dopant_percent": 0.0, "on_the_replaced_atom_when_undoped_percent": 3.0}, "scattering_potential_for_electrons_eV_ang3": 64.0}, "TASK, a meta-GGA made for band gaps": {"k_mesh": "4×4×4, shifted off Γ", "spin": "It was run without spin.", "outcome": "It gives no free carriers.", "undoped_gap_eV": 2.99, "gap_change_eV": 0.055, "conduction_edge": {"shift_eV": 0.046, "weight_kept_percent": 92, "on_the_dopant_percent": 0.0}, "valence_edge": {"shift_eV": -0.009, "weight_kept_percent": 99, "on_the_dopant_percent": 0.1}, "gap_between_the_cell's_filled_and_empty_bands_at_the_k_points_run_eV": 3.04, "conduction_band_at_the_level_that_one_electron_for_each_dopant_would_reach": {"slope_over_the_undoped_band's": 0.98, "at_each_pair_of_k_points": [0.97, 0.96, 1.0, 1.0], "with_only_the_seven_nearest_put_down_to_the_array": 0.98, "with_the_array's_own_slowing": 0.94, "weight_kept_percent": 90, "on_the_dopant_percent": 0.0, "on_the_replaced_atom_when_undoped_percent": 3.0}, "scattering_potential_for_electrons_eV_ang3": 61.0}, "LAK, a meta-GGA made for gaps and bonding": {"k_mesh": "4×4×4, shifted off Γ", "spin": "It was run without spin.", "outcome": "It gives no free carriers.", "undoped_gap_eV": 2.745, "gap_change_eV": 0.051, "conduction_edge": {"shift_eV": 0.041, "weight_kept_percent": 92, "on_the_dopant_percent": 0.0}, "valence_edge": {"shift_eV": -0.01, "weight_kept_percent": 99, "on_the_dopant_percent": 0.1}, "gap_between_the_cell's_filled_and_empty_bands_at_the_k_points_run_eV": 2.792, "conduction_band_at_the_level_that_one_electron_for_each_dopant_would_reach": {"slope_over_the_undoped_band's": 0.98, "at_each_pair_of_k_points": [0.97, 0.96, 0.99, 0.99], "with_only_the_seven_nearest_put_down_to_the_array": 0.97, "with_the_array's_own_slowing": 0.93, "weight_kept_percent": 90, "on_the_dopant_percent": 0.0, "on_the_replaced_atom_when_undoped_percent": 3.0}, "scattering_potential_for_electrons_eV_ang3": 62.0}, "no_result": {"HSE06": "It wasn't run in this cell."}, "agreement": "The methods agree on the number of free carriers. At the undoped lattice the gap widens in r²SCAN, TASK and LAK."}, "run_times": ["PBEsol relaxation of a doped cell in VASP, 6 runs (96 atoms): 848 to 2,298 s each on 8 vCPUs (AMD EPYC, Intel Xeon).", "r²SCAN relaxation of a doped cell in VASP, 2 runs (96 atoms): 1,102 to 3,754 s each on 32 vCPUs (AMD EPYC, Intel Xeon).", "r²SCAN stress of the doped cell in VASP (96 atoms): 5,166 s on 32 vCPUs (AMD EPYC).", "r²SCAN stress of the undoped cell in VASP (96 atoms): 2,787 s on 32 vCPUs (AMD EPYC).", "r²SCAN bands of the doped cell in VASP (96 atoms): 1,733 s on 32 vCPUs (AMD EPYC).", "r²SCAN bands of the undoped cell in VASP (96 atoms): 1,508 s on 32 vCPUs (AMD EPYC).", "TASK bands of the doped cell in VASP (96 atoms): 3,764 s on 32 vCPUs (AMD EPYC).", "TASK bands of the undoped cell in VASP (96 atoms): 3,319 s on 32 vCPUs (AMD EPYC).", "LAK bands of the doped cell in VASP (96 atoms): 1,072 s on 32 vCPUs (AMD EPYC).", "LAK bands of the undoped cell in VASP (96 atoms): 1,827 s on 32 vCPUs (AMD EPYC)."]}